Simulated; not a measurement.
{"material": "amorphous SiO₂/largely crystalline HfO₂ with an oxide layer of 75% B and 25% Sm", "family": "dipole layers between amorphous silica and largely crystalline hafnia", "design": {"dopant": "Sm", "codopant": "B", "share": 75}, "added_cations_1e14_per_cm2": {"B": 5.44, "Sm": 1.81}, "method": "Learned potentials made this structure. NEP89 quenched the two films, and PET-MAD relaxed them, and then, with every mass set to 25 u, melted the middle of the stack at 5000 K, held it at 3200 K for 4.5 ps, cooled it to 1400 K in 9 ps and then to 100 K, and relaxed it. r²SCAN in our DFT code at 500 eV (PAW, Γ point, dipole correction) then relaxed it for up to 12 steps, towards 0.12 eV/Å. Atoms tagged 0 stayed where the potentials put them, and those tagged 2 moved as one body. The undoped stacks' and crystalline oxides' values were calculated beforehand in our DFT code, with the same PAW files. A threshold shift is the vacuum step of a blank, which is the same stack with a layer of HfO₂, less this stack's. The learned potential is poor for open 4f shells, so it melted Y in place of Sm, and only the DFT relaxation tells the two apart. There Sm is trivalent, with its 4f electrons held in the core, so their levels are left out of the gap.", "check_against_measurements": "This method missed its check: for six elements, differences between mean shifts were 0.32 V off, where 0.25 was allowed and predicting no change gives 0.44. That supports a large change's direction, and not its size. The other quantities are unchecked. No measured shift was compared for B. No measured shift was compared for Sm.", "limits": "There is no silicon channel, gate metal or fixed charge, and the layer was put at the interface by hand. The potentials have no explicit long-range electrostatics. PET-MAD's energies favour large dipoles more than r²SCAN's do, so it probably exaggerates differences between layers. The slab's free faces can set its gap. The melt's height is fixed by an assumed volume for each oxide, which the added thickness mostly repeats.", "note": "This is one small glass. Its step scatters from glass to glass by 0.6 to 1.2 V, depending on the layer, so only the mean of many is a prediction. A state's shares are as our DFT code divides it among the atoms, and another division would give other shares.", "caution": "Some of these results are doubtful; see the notes after them.", "zero_of_the_shifts": "The blank only adds HfO₂ to HfO₂, which should shift nothing, yet its vacuum step lies 0.26 ± 0.05 V from that of the stack with no layer, for an unknown cause. So the zero of these shifts is unsure by about that much, and those from the blank were mostly more negative than the measured ones. This layer's mean shift is negative from the blank and positive from the stack with no layer, so the calculation doesn't show which way it moves a threshold.", "threshold_shift_of_all_cells_V": {"mean": -0.208, "standard_error": 0.078, "cells": 127, "mean_from_the_stack_with_no_layer": 0.052}, "r2SCAN": {"vacuum_step_hafnia_less_silica_eV": -2.862, "slab_gap_eV": 3.49, "highest_filled_state_shares": {"O": 0.95, "Si": 0.04, "Hf": 0.0, "B": 0.0, "Sm": 0.01}, "lowest_empty_state_shares": {"O": 0.4, "Si": 0.0, "Hf": 0.6, "B": 0.0, "Sm": 0.0}, "threshold_shift_V": 1.864, "largest_force_left_eV_per_angstrom": 0.119, "dopants": {"B": {"effective_coordination_number": 2.93, "oxygen_bond_angstrom": 1.368, "share_of_its_oxygens_on_Si": 0.35, "share_of_its_oxygens_on_Hf": 0.71}, "Sm": {"effective_coordination_number": 5.26, "oxygen_bond_angstrom": 2.279, "share_of_its_oxygens_on_Si": 0.27, "share_of_its_oxygens_on_Hf": 0.73}}, "Si_O_Si_bridges": 42, "oxygens_on_one_Si": 12, "O_O_bonds": 0}, "structure_from_the_learned_potentials": {"cell_angstrom": [10.5, 10.5, 29.0], "elements": "O O Si Si Si Si O Si O O O Si O O O O O O O O Si Si Si Si O O O O O O O Si O O O O O O Si O Si O O O Si Si Si Si O O Si Si Si O O O Si O O O O O O Si Si Si O O O O O O Hf O O O Hf O Hf O O Hf Hf O Hf O O O O Hf O Hf Hf O O O O O O O O O O O O O O O O Hf O O Hf Hf O Hf O O O O Hf Hf Hf O Hf Hf Hf Hf O O O O O O Hf O O O O Hf Hf O O Hf O O O B B B O O B O O O O B Sm O O O B Sm", "tags": "01000011111001110101001001000010001001101101101111101111101100010011000011211122222122212221112211222121211111121222211212121221121122211211212111111111111111111111", "positions_angstrom": [[1.488, 1.186, 6.978], [3.496, 1.202, 10.141], [5.208, 3.607, 6.322], [2.001, 6.512, 8.543], [0.108, 1.765, 7.672], [2.524, 10.424, 6.752], [9.159, 3.106, 11.088], [9.574, 10.125, 11.64], [4.027, 3.326, 11.546], [2.577, 1.391, 12.624], [4.533, 4.244, 14.577], [10.142, 4.735, 7.972], [2.964, 9.984, 8.271], [8.164, 10.28, 10.826], [5.479, 9.668, 9.969], [6.839, 9.67, 14.478], [0.076, 7.246, 5.178], [4.206, 10.159, 13.966], [6.92, 10.474, 6.19], [5.673, 1.722, 14.708], [5.449, 0.636, 6.524], [6.545, 5.991, 6.464], [4.182, 4.934, 11.518], [3.738, 6.014, 6.187], [5.057, 3.62, 7.938], [6.7, 3.703, 9.818], [7.717, 6.801, 5.708], [5.443, 2.107, 5.845], [2.614, 6.814, 5.354], [1.752, 9.341, 5.82], [1.895, 7.267, 9.969], [5.653, 4.68, 9.002], [9.348, 0.839, 7.163], [1.266, 7.563, 7.547], [0.222, 9.176, 10.95], [9.539, 5.99, 7.152], [3.376, 6.123, 7.772], [1.548, 7.474, 12.547], [8.167, 4.15, 10.348], [9.103, 8.836, 6.293], [4.789, 2.904, 15.389], [0.051, 1.666, 9.26], [10.342, 3.314, 7.192], [10.338, 1.036, 11.802], [4.754, 5.804, 14.117], [9.23, 7.217, 6.108], [2.893, 2.207, 11.296], [5.582, 0.058, 14.696], [4.605, 5.347, 10.012], [9.024, 4.527, 9.06], [10.496, 2.25, 10.769], [4.172, 0.146, 9.149], [0.769, 7.654, 11.104], [5.767, 6.552, 15.066], [7.809, 5.372, 11.291], [9.912, 6.784, 11.011], [8.327, 6.878, 11.502], [7.96, 9.428, 8.388], [1.472, 2.926, 10.912], [7.45, 7.858, 10.503], [6.523, 4.466, 5.896], [3.907, 4.44, 5.759], [3.986, 0.092, 6.004], [7.154, 9.344, 9.88], [1.427, 7.761, 5.93], [8.323, 10.082, 6.961], [5.233, 5.574, 12.561], [2.731, 5.559, 11.893], [5.176, 6.732, 5.997], [1.083, 5.178, 8.583], [6.45, 5.825, 8.114], [5.37, 0.556, 8.144], [7.393, 1.68, 19.66], [3.964, 5.41, 18.298], [7.48, 4.264, 21.999], [9.372, 6.426, 16.484], [5.906, 9.473, 18.367], [9.249, 5.643, 20.01], [7.48, 8.044, 23.378], [0.485, 6.798, 21.797], [3.98, 4.269, 22.009], [5.731, 5.38, 22.283], [3.978, 8.047, 23.384], [9.235, 8.245, 19.822], [5.73, 0.136, 22.291], [0.48, 4.268, 22.009], [9.23, 1.499, 23.771], [2.524, 2.798, 19.333], [2.229, 1.503, 23.778], [3.98, 2.799, 23.402], [5.73, 1.501, 23.769], [0.345, 7.103, 19.802], [7.614, 7.057, 19.599], [0.841, 9.788, 14.284], [2.23, 9.196, 23.815], [2.23, 3.948, 23.822], [3.982, 0.524, 18.093], [7.47, 0.431, 18.12], [9.226, 3.944, 23.82], [0.483, 9.522, 21.999], [3.972, 1.55, 21.816], [5.893, 8.119, 19.869], [2.228, 6.753, 23.762], [4.127, 8.392, 18.148], [7.478, 1.546, 21.813], [0.567, 5.96, 17.98], [0.934, 2.076, 15.452], [5.759, 5.623, 20.143], [7.376, 5.718, 18.034], [5.868, 4.411, 18.418], [5.263, 3.245, 16.885], [3.968, 6.798, 21.798], [9.163, 9.986, 17.262], [0.482, 8.046, 23.383], [5.732, 9.192, 23.81], [2.23, 0.142, 22.296], [7.48, 9.518, 21.992], [0.317, 0.324, 18.208], [5.743, 0.31, 20.099], [3.978, 9.523, 21.999], [2.409, 0.412, 14.277], [0.48, 2.799, 23.403], [4.012, 1.59, 19.786], [9.231, 6.749, 23.75], [0.549, 1.669, 19.671], [9.23, 5.379, 22.282], [2.23, 5.386, 22.287], [4.038, 6.995, 19.639], [5.546, 2.867, 19.714], [5.733, 3.945, 23.821], [7.795, 3.314, 18.598], [2.218, 0.398, 20.159], [5.728, 6.752, 23.749], [0.482, 1.551, 21.816], [7.48, 2.797, 23.399], [2.154, 8.006, 19.805], [9.218, 0.973, 20.189], [9.229, 9.189, 23.808], [2.124, 5.557, 20.185], [9.2, 4.597, 17.835], [9.232, 0.136, 22.292], [7.51, 8.462, 17.712], [7.478, 6.792, 21.795], [2.086, 4.507, 18.443], [3.226, 2.202, 15.384], [9.633, 3.495, 16.252], [3.28, 6.572, 13.972], [10.07, 2.243, 15.962], [2.517, 6.546, 12.829], [10.386, 6.951, 17.152], [5.23, 10.274, 16.355], [0.216, 8.217, 17.584], [10.012, 9.535, 14.288], [9.357, 1.131, 16.151], [9.387, 9.098, 15.454], [8.199, 7.181, 13.048], [9.271, 9.637, 13.155], [2.037, 2.835, 15.808], [2.088, 9.486, 18.276], [2.792, 10.214, 16.263], [2.07, 3.94, 16.523], [0.161, 3.457, 18.817], [3.97, 0.045, 16.8], [7.597, 7.682, 14.952]]}, "structure_after_r2SCAN": {"cell_angstrom": [10.5, 10.5, 29.0], "elements": "O O Si Si Si Si O Si O O O Si O O O O O O O O Si Si Si Si O O O O O O O Si O O O O O O Si O Si O O O Si Si Si Si O O Si Si Si O O O Si O O O O O O Si Si Si O O O O O O Hf O O O Hf O Hf O O Hf Hf O Hf O O O O Hf O Hf Hf O O O O O O O O O O O O O O O O Hf O O Hf Hf O Hf O O O O Hf Hf Hf O Hf Hf Hf Hf O O O O O O Hf O O O O Hf Hf O O Hf O O O B B B O O B O O O O B Sm O O O B Sm", "tags": "01000011111001110101001001000010001001101101101111101111101100010011000011211122222122212221112211222121211111121222211212121221121122211211212111111111111111111111", "positions_angstrom": [[1.488, 1.186, 6.978], [3.483, 1.146, 10.194], [5.208, 3.607, 6.322], [2.001, 6.512, 8.543], [0.108, 1.765, 7.672], [2.524, 10.424, 6.752], [9.126, 3.026, 11.082], [9.493, 10.038, 11.791], [4.01, 3.269, 11.573], [2.574, 1.374, 12.708], [4.569, 4.436, 14.816], [10.142, 4.735, 7.972], [2.964, 9.984, 8.271], [8.091, 10.09, 10.956], [5.465, 9.645, 9.953], [6.764, 9.924, 14.699], [0.076, 7.246, 5.178], [4.078, 10.237, 14.274], [6.92, 10.474, 6.19], [5.439, 1.85, 15.039], [5.449, 0.636, 6.524], [6.545, 5.991, 6.464], [4.17, 4.873, 11.529], [3.738, 6.014, 6.187], [5.057, 3.62, 7.938], [6.691, 3.688, 9.814], [7.717, 6.801, 5.708], [5.443, 2.107, 5.845], [2.614, 6.814, 5.354], [1.752, 9.341, 5.82], [1.891, 7.27, 9.982], [5.653, 4.68, 9.002], [9.348, 0.839, 7.163], [1.266, 7.563, 7.547], [0.129, 9.066, 11.148], [9.539, 5.99, 7.152], [3.376, 6.123, 7.772], [1.388, 7.289, 12.563], [8.165, 4.096, 10.34], [9.103, 8.836, 6.293], [4.596, 3.097, 15.647], [0.05, 1.625, 9.264], [10.342, 3.314, 7.192], [10.27, 0.952, 11.82], [4.728, 5.903, 14.115], [9.23, 7.217, 6.108], [2.871, 2.148, 11.341], [5.443, 0.191, 14.993], [4.606, 5.314, 10.039], [9.026, 4.495, 9.065], [10.463, 2.159, 10.782], [4.172, 0.146, 9.149], [0.709, 7.554, 11.088], [5.737, 6.802, 14.93], [7.831, 5.308, 11.321], [9.885, 6.69, 10.767], [8.321, 6.838, 11.293], [7.96, 9.428, 8.388], [1.434, 2.837, 10.975], [7.382, 7.722, 10.283], [6.523, 4.466, 5.896], [3.907, 4.44, 5.759], [3.986, 0.092, 6.004], [7.122, 9.281, 9.844], [1.427, 7.761, 5.93], [8.323, 10.082, 6.961], [5.203, 5.499, 12.598], [2.713, 5.486, 11.886], [5.176, 6.732, 5.997], [1.083, 5.178, 8.583], [6.45, 5.825, 8.114], [5.37, 0.556, 8.144], [7.199, 1.787, 19.972], [3.758, 5.519, 18.629], [7.282, 4.379, 22.328], [9.173, 6.537, 16.757], [5.739, 9.574, 18.724], [9.049, 5.743, 20.323], [7.283, 8.16, 23.707], [0.288, 6.914, 22.126], [3.783, 4.385, 22.338], [5.534, 5.496, 22.612], [3.781, 8.163, 23.713], [9.072, 8.33, 20.271], [5.533, 0.252, 22.62], [0.283, 4.384, 22.338], [9.033, 1.614, 24.1], [2.346, 2.856, 19.527], [2.032, 1.619, 24.108], [3.783, 2.915, 23.731], [5.533, 1.616, 24.098], [0.161, 7.198, 20.134], [7.431, 7.187, 19.924], [0.795, 9.975, 14.518], [2.033, 9.312, 24.144], [2.033, 4.064, 24.151], [3.948, 0.586, 18.439], [7.269, 0.571, 18.42], [9.029, 4.06, 24.149], [0.286, 9.638, 22.328], [3.775, 1.666, 22.145], [5.689, 8.226, 20.232], [2.031, 6.869, 24.091], [3.986, 8.454, 18.439], [7.281, 1.662, 22.142], [0.354, 6.079, 18.296], [0.704, 2.283, 15.679], [5.554, 5.72, 20.47], [7.157, 5.826, 18.36], [5.657, 4.513, 18.741], [4.975, 3.387, 17.186], [3.771, 6.914, 22.127], [8.96, 10.121, 17.511], [0.285, 8.162, 23.712], [5.535, 9.307, 24.139], [2.033, 0.257, 22.625], [7.283, 9.634, 22.321], [0.067, 0.455, 18.502], [5.568, 0.416, 20.45], [3.781, 9.639, 22.328], [2.347, 0.626, 14.468], [0.283, 2.914, 23.732], [3.818, 1.686, 20.111], [9.034, 6.864, 24.08], [0.348, 1.774, 19.977], [9.033, 5.495, 22.612], [2.033, 5.502, 22.616], [3.855, 7.098, 19.953], [5.338, 2.966, 20.024], [5.536, 4.061, 24.15], [7.584, 3.425, 18.918], [2.02, 0.506, 20.463], [5.531, 6.867, 24.078], [0.285, 1.666, 22.145], [7.283, 2.912, 23.728], [1.978, 8.102, 20.106], [9.024, 1.092, 20.521], [9.032, 9.305, 24.138], [1.912, 5.634, 20.508], [8.984, 4.722, 18.159], [9.034, 0.251, 22.621], [7.394, 8.587, 18.192], [7.281, 6.908, 22.124], [1.879, 4.606, 18.74], [2.985, 2.526, 15.46], [9.408, 3.634, 16.581], [3.225, 6.582, 13.94], [9.866, 2.404, 16.238], [2.446, 6.46, 12.814], [10.153, 7.06, 17.465], [5.124, 10.345, 16.644], [-0.041, 8.333, 17.906], [9.973, 9.712, 14.528], [9.166, 1.277, 16.426], [9.343, 9.275, 15.697], [8.27, 7.373, 12.782], [9.216, 9.73, 13.39], [1.799, 3.061, 16.01], [1.903, 9.586, 18.484], [2.703, 10.625, 16.54], [1.838, 4.112, 16.809], [-0.039, 3.573, 19.158], [3.901, 0.239, 17.106], [7.635, 7.88, 14.737]]}, "notes_on_the_results": {"known_limit": "Where our DFT code holds a lanthanide's 4f shell in the core, it uses pslibrary's PAW files with an added f projector. That projector was set by agreement with VASP, so a repeat in VASP isn't wholly independent. "}, "run_times": ["melt and quench of 2 cells with the learned potential PET-MAD, 64 runs (164 atoms): 2,184 to 7,458 s each on 4 vCPUs (AMD EPYC, Intel Xeon).", "r²SCAN relaxation in our DFT code, 128 runs (164 atoms): 127 to 865 s each on 16 vCPUs (AMD EPYC, Intel Xeon).", "HSE06 single point in our DFT code, 4 runs (164 atoms): 640 to 742 s each on 16 vCPUs (AMD EPYC, Intel Xeon)."]}